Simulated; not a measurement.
{"formula": "Ti2Co2Zn", "space_group": "P4/mbm", "property": "magnetocrystalline anisotropy and orbital moments", "method": {"name": "r²SCAN with spin–orbit coupling, in the projected form, by second variation, summed by tetrahedra, without the spins' canting", "program": "dft", "known_error": "On 20 ferromagnetic metals in our tests, given their measured structures and orders, it had the measured easy direction for 16 and the anisotropy constant within a factor of two for 10, but another order can reverse its sign. r²SCAN has no unique form for spins that can tilt. On 60 random magnets with small cells, in the DFT code but with smearing, older PAW data and coarser k-meshes, the spin–orbit part in its multicollinear form, which we trust less, differed from the projected form's by a median of 21%, and had the other sign for 6."}, "notes": ["The anisotropy is for 0 K, and includes the dipolar energy. We haven't tested the orbital moments against measurements.", "The remaining notes are on the crystal's structure and ground state.", "r²SCAN puts the magnetic metals Cr, Fe and Co too low in energy beside many of their compounds, so one that has been made can seem unstable, most of all where that element is among its competing phases.", "r²SCAN can give a metal moments that are too large, or that the real one lacks, and can choose the wrong order."], "values": {"anisotropy_constant_MJ_per_m3": -0.35, "anisotropy_energy_meV_per_magnetic_atom": -0.073, "easy_plane_at_right_angles_to": "c", "direction_is_clear_of_the_k_point_error": true, "orbital_moments_μB": {"spins along c": {"Co": 0.032}, "spins along a": {"Co": 0.03}}}, "structure": {"cell": {"a": 6.807, "c": 2.908}, "sites": [["Ti", "4g", 0.1623, 0.6623, 0], ["Co", "4h", 0.3635, 0.8635, 0.5], ["Zn", "2b", 0, 0, 0.5]], "relaxed_in": "r²SCAN", "starting_structure": "a calculated one from the Alexandria database"}, "ground_state": {"method": "r²SCAN", "program": "dft", "energy_above_hull_meV_per_atom": 143, "magnetic_order": "antiferromagnetic"}, "notes_on_the_results": {"notes": ["In the calculated order, spins are parallel out to 2.91 Å, and opposed in all of the Co–Co pairs at 3.74 Å and in none at 3.92 Å. The real crystal's pattern can be another.", "Spin–orbit coupling is added to the collinear state by second variation. In r²SCAN the spin moments within atomic spheres are Co ±0.80 μB.", "The spins lie in the plane at right angles to c. Along c they cost 0.073 meV per magnetic atom more, so K = −0.349 MJ/m³, to within about 0.030 from the k-points and how they are summed.", "In meV per magnetic atom, the energy along a less that along c is made of −0.064 from spin–orbit coupling in second variation with smearing, −0.013 from removing the smearing and +0.003 from the dipolar fields between the atoms (without a sample's shape). Half the change in each element's spin–orbit energy is Ti −0.010, Co −0.061, Zn +0.009. That splits what two elements cause together equally between them, and would add up to the first part if second order were exact.", "Orbital moments are means over a site's atoms, projected on orthogonalised (Löwdin) atomic orbitals, in second variation, and positive where parallel to the atom's spin.", "The dipolar part is summed over the spin density of the run without spin–orbit coupling. It leaves out each atom's field on itself, taking an atom to be all the points that lie nearest to it.", "In its projected form, r²SCAN sees the spin density only along the direction that is being tested, so a tilt of the spins away from that direction has no exchange field. Symmetry lets the spins cant when they lie along some of these directions. The projected form leaves out the energy of that canting, which can exceed the whole anisotropy, and reverse its sign.", "The finest k-mesh has 2,592 points. The directions' energies are summed on it by tetrahedra, which have no smearing but converge more slowly with the k-mesh. The density, the spin and orbital moments and the elements' shares have a Gaussian smearing of 0.1 eV. The PAW data and the cutoff, of 561 eV, are the defaults of the DFT code."]}, "run_times": {"this_property": ["r²SCAN single point (10 atoms, 324 k-points, spin-polarised): 31 s on 4 vCPUs (Intel Xeon).", "NumPy and SciPy, dipolar sum over the spin density: 6 s on 4 vCPUs (Intel Xeon).", "r²SCAN single point with force-theorem magnetic anisotropy, continued from the converged state (10 atoms, 324 k-points, 2,592-point k-mesh for the non-self-consistent bands, spin-polarised): 4.9 min on 4 vCPUs (Intel Xeon).", "Together these used 22 vCPU-minutes."]}}